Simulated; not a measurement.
{"formula": "Ag2Ga2Te3Se", "space_group": "C2", "property": "second-order optical susceptibility", "method": {"name": "r²SCAN perturbation theory to third order, for the electrons at low frequency with the ions held, on the structure from r²SCAN+rVV10", "program": "The DFT code, with our own scripts for the figures over directions", "known_error": "In our tests on CdTe, ZnGeP₂, GaAs and ZnO, whose gaps in r²SCAN are under 1.5 eV, the largest entries were 1.2, 1.2, 1.35 and 3.2 times those measured with infrared light (ZnO's by Zu et al., arXiv:2304.14532), and a smaller entry was far rougher."}, "notes": ["The response has local fields but no excitons, and keeps r²SCAN's own gap, which is about 0.8 eV on its k-mesh, though a mesh can miss the band edges.", "d is half of χ⁽²⁾, in Voigt's notation with x along a, y along b and z normal to both. Symmetry, and Kleinman's at low frequency, gives the entries that aren't listed, and all change sign in the inverted crystal.", "A powder's d is Kurtz and Perry's root mean square over orientations, which ignores phase matching. The largest d is a size, without its sign.", "The values leave out spin–orbit coupling.", "The remaining notes are on the crystal's structure and ground state.", "r²SCAN+rVV10 puts Cu's and Ag's filled d levels too high, so such a compound's gap is typically 0.6 to 1.1 eV too narrow, and can close.", "With spin–orbit coupling a gap in r²SCAN+rVV10 is usually too narrow, so it needn't be nearer the real one than the gap without."], "structure": {"cell": {"a": 13.197, "b": 6.291, "c": 6.198, "beta": 117.02}, "sites": [["Ag", "4c", 0.1179, 0, 0.857], ["Ga", "4c", 0.1218, 0.4778, 0.3822], ["Te", "2a", 0, 0.7118, 0], ["Te", "4c", 0.2499, 0.7345, 0.7341], ["Se", "2b", 0, 0.2663, 0.5]], "relaxed_in": "r²SCAN+rVV10", "starting_structure": "a calculated one from the Open Quantum Materials Database"}, "values": {"powder_d_pm_per_V": 113, "largest_d_with_pump_and_harmonic_polarised_alike_pm_per_V": 165, "light_polarised_for_that_d": "at θ = 41° from z and φ = 64° from x", "d_pm_per_V": {"d23": 107, "d16": -92.2, "d14": 87.2, "d22": 19.0}, "refractive_indices_for_light_polarised": {"along b": 3.062, "at θ = 23° from z and φ = 180° from x": 3.069, "at θ = 67° from z and φ = 0° from x": 3.082}, "miller_ratio_pm_per_V": 0.188}, "ground_state": {"method": "r²SCAN+rVV10", "program": "dft", "energy_above_hull_meV_per_atom": 9, "magnetic_order": "none"}, "notes_on_the_results": {"notes": ["Miller's ratio is the powder's d over the cube of the mean linear susceptibility. The run bounds its own numerical error at 0.07 pm/V in an entry of d."]}, "run_times": {"this_property": ["r²SCAN DFPT Raman tensors and χ⁽²⁾ with their ground state (8 atoms, 4×4×4 k-mesh, 7×7×7 k-mesh for the density and further k-points of its own for the field's response): 47 min on 16 vCPUs (AMD EPYC)."]}}